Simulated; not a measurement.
{"material": "amorphous Zn₀.₉Al₀.₁O₁.₀₅ on GaN", "family": "amorphous insulators on GaN and silicon carbide", "design": {"channel": "GaN", "host": "Zn", "guest": "Al", "share": 0.1, "nitrogen": 0}, "what": "one periodic stack of amorphous Zn₀.₉Al₀.₁O₁.₀₅ and GaN(0001), with two interfaces", "formula": "Al8Ga120Zn67H18N120O88", "method": "Quenched from the melt with the learned potential PET-MAD, and partly relaxed in r²SCAN with the channel's inner planes held. The barriers use this stack's line-up, HSE06 edges for the channel, and dielectric-dependent PBE0 edges for the vibrating glass. The channel is two mirrored halves, whose backs are capped with hydrogen and face each other across a gap.", "check_against_measurements": {"summary": "Barriers for holes were compared with 18 photoemission values from three groups, mostly of simple oxides on GaN. A change of insulator within one group's values was 0.63 eV off, against 1.03 eV for predicting no change, but among the metal oxides alone it was hardly better than predicting no change. Barriers for electrons failed the same check (1.6 eV off, no better than no change), and oxynitrides, the interface's own dipole and the other properties are unchecked.", "properties": {"barrier for holes": {"bar": "missed, with an error in a change of 0.63 eV, where 0.5 was allowed and predicting no change gives 1.03", "least_change_taken_as_resolved": "0.65 eV"}}, "failed": {"barrier for electrons": "an error in a change of 1.63 eV, against a bar of 0.50 and 1.60 for predicting no change"}}, "known_limit": "Against 12 measured cases on GaN and SiC, ten of this method's conduction edges were within about 0.8 eV, as often high as low. MgO's was about 3 eV too low, and that of an oxide of Al and Ti 1.5 eV too high. So a change in the barrier for electrons between insulators was no better than predicting none.", "caveats": ["By our own rule, a cell is partly crystallised if its cations' strongest Bragg peak is over half a perfect crystal's. Glassy ones have 0.15 to 0.4 of it, and some lie between.", "The hybrid's gaps of these glasses can miss those of real films by about 2 eV either way. Silica's is 9.9 eV against a measured 8.9 (Afanas'ev and Stesmans, 2000), and MgO's barriers on GaN are 2.3 eV for holes and 0.1 for electrons, against a measured 1.2 and 2.8 (Supardan and colleagues, 2019)."], "against_photoemission": "This very pair wasn't compared. In the check's ZnO on GaN, the barrier for holes is 0.71 eV below one group's measured value. This design may miss by another amount.", "quench_ps": 14.4, "partly_crystallised": false, "strongest_bragg_peak_of_the_cations": 0.317, "barriers_ev": {"electrons": -0.589, "holes": 0.779}, "r2scan_gap_at_one_k_point_ev": 1.99, "largest_force_left_ev_angstrom": 0.082, "structure_from_learned_potential": {"lattice_angstrom": [[9.567, 5.524, 0.0], [-9.567, 5.524, 0.0], [0.0, 0.0, 49.431]], "sites_fractional": [["Ga", 0.9991, 0.5008, 0.566], ["Ga", 0.169, 0.835, 0.5659], ["Ga", 0.9995, 0.9971, 0.5692], ["Ga", 0.1628, 0.3308, 0.5677], ["Ga", 0.3323, 0.6626, 0.567], ["Ga", 0.3343, 0.1668, 0.5674], ["Ga", 0.4965, 0.4968, 0.5682], ["Ga", 0.6632, 0.8323, 0.5699], ["Ga", 0.5009, 0.9994, 0.566], ["Ga", 0.6652, 0.3353, 0.5661], ["Ga", 0.8316, 0.6683, 0.5681], ["Ga", 0.8336, 0.1672, 0.5683], ["N", 0.1674, 0.6668, 0.5541], ["N", 0.3344, 0.0017, 0.5538], ["N", 0.165, 0.1645, 0.5554], ["N", 0.3303, 0.4958, 0.5545], ["N", 0.4989, 0.8304, 0.5545], ["N", 0.4978, 0.3328, 0.554], ["N", 0.6637, 0.6662, 0.5557], ["N", 0.8324, 0.9984, 0.5562], ["N", 0.6685, 0.1683, 0.5544], ["N", 0.8326, 0.5026, 0.5543], ["N", 0.9996, 0.8329, 0.5547], ["N", 0.9984, 0.3329, 0.5544], ["Ga", 0.1671, 0.6667, 0.5148], ["Ga", 0.3337, 0.0006, 0.5147], ["Ga", 0.1662, 0.1661, 0.5156], ["Ga", 0.333, 0.4992, 0.5152], ["Ga", 0.5003, 0.8326, 0.5152], ["Ga", 0.4995, 0.3334, 0.5149], ["Ga", 0.6662, 0.6669, 0.5158], ["Ga", 0.8331, 0.9994, 0.516], ["Ga", 0.6675, 0.1671, 0.515], ["Ga", 0.8333, 0.5008, 0.5149], ["Ga", 0.9996, 0.8334, 0.5152], ["Ga", 0.9998, 0.3329, 0.515], ["N", 0.0, 0.5, 0.5021], ["N", 0.1667, 0.8333, 0.5021], ["N", 0.0, 0.0, 0.5021], ["N", 0.1667, 0.3333, 0.5021], ["N", 0.3333, 0.6667, 0.5021], ["N", 0.3333, 0.1667, 0.5021], ["N", 0.5, 0.5, 0.5021], ["N", 0.6667, 0.8333, 0.5021], ["N", 0.5, 0.0, 0.5021], ["N", 0.6667, 0.3333, 0.5021], ["N", 0.8333, 0.6667, 0.5021], ["N", 0.8333, 0.1667, 0.5021], ["Ga", 0.0, 0.5, 0.4625], ["Ga", 0.1667, 0.8333, 0.4625], ["Ga", 0.0, 0.0, 0.4625], ["Ga", 0.1667, 0.3333, 0.4625], ["Ga", 0.3333, 0.6667, 0.4625], ["Ga", 0.3333, 0.1667, 0.4625], ["Ga", 0.5, 0.5, 0.4625], ["Ga", 0.6667, 0.8333, 0.4625], ["Ga", 0.5, 0.0, 0.4625], ["Ga", 0.6667, 0.3333, 0.4625], ["Ga", 0.8333, 0.6667, 0.4625], ["Ga", 0.8333, 0.1667, 0.4625], ["N", 0.1667, 0.6667, 0.4496], ["N", 0.3333, 1.0, 0.4496], ["N", 0.1667, 0.1667, 0.4496], ["N", 0.3333, 0.5, 0.4496], ["N", 0.5, 0.8333, 0.4496], ["N", 0.5, 0.3333, 0.4496], ["N", 0.6667, 0.6667, 0.4496], ["N", 0.8333, 1.0, 0.4496], ["N", 0.6667, 0.1667, 0.4496], ["N", 0.8333, 0.5, 0.4496], ["N", 0.0, 0.8333, 0.4496], ["N", 1.0, 0.3333, 0.4496], ["Ga", 0.1667, 0.6667, 0.41], ["Ga", 0.3333, 1.0, 0.41], ["Ga", 0.1667, 0.1667, 0.41], ["Ga", 0.3333, 0.5, 0.41], ["Ga", 0.5, 0.8333, 0.41], ["Ga", 0.5, 0.3333, 0.41], ["Ga", 0.6667, 0.6667, 0.41], ["Ga", 0.8333, 1.0, 0.41], ["Ga", 0.6667, 0.1667, 0.41], ["Ga", 0.8333, 0.5, 0.41], ["Ga", 0.0, 0.8333, 0.41], ["Ga", 1.0, 0.3333, 0.41], ["N", 0.0, 0.5, 0.397], ["N", 0.1667, 0.8333, 0.397], ["N", 0.0, 0.0, 0.397], ["N", 0.1667, 0.3333, 0.397], ["N", 0.3333, 0.6667, 0.397], ["N", 0.3333, 0.1667, 0.397], ["N", 0.5, 0.5, 0.397], ["N", 0.6667, 0.8333, 0.397], ["N", 0.5, 0.0, 0.397], ["N", 0.6667, 0.3333, 0.397], ["N", 0.8333, 0.6667, 0.397], ["N", 0.8333, 0.1667, 0.397], ["Ga", 0.0, 0.5, 0.3574], ["Ga", 0.1667, 0.8333, 0.3574], ["Ga", 0.0, 0.0, 0.3574], ["Ga", 0.1667, 0.3333, 0.3574], ["Ga", 0.3333, 0.6667, 0.3574], ["Ga", 0.3333, 0.1667, 0.3574], ["Ga", 0.5, 0.5, 0.3574], ["Ga", 0.6667, 0.8333, 0.3574], ["Ga", 0.5, 0.0, 0.3574], ["Ga", 0.6667, 0.3333, 0.3574], ["Ga", 0.8333, 0.6667, 0.3574], ["Ga", 0.8333, 0.1667, 0.3574], ["N", 0.1667, 0.6667, 0.3445], ["N", 0.3333, 1.0, 0.3445], ["N", 0.1667, 0.1667, 0.3445], ["N", 0.3333, 0.5, 0.3445], ["N", 0.5, 0.8333, 0.3445], ["N", 0.5, 0.3333, 0.3445], ["N", 0.6667, 0.6667, 0.3445], ["N", 0.8333, 1.0, 0.3445], ["N", 0.6667, 0.1667, 0.3445], ["N", 0.8333, 0.5, 0.3445], ["N", 0.0, 0.8333, 0.3445], ["N", 1.0, 0.3333, 0.3445], ["H", 0.3333, 1.0, 0.3239], ["H", 0.1667, 0.1667, 0.3239], ["H", 0.3333, 0.5, 0.3239], ["H", 0.5, 0.8333, 0.3239], ["H", 0.6667, 0.6667, 0.3239], ["H", 0.6667, 0.1667, 0.3239], ["H", 0.8333, 0.5, 0.3239], ["H", 0.0, 0.8333, 0.3239], ["H", 1.0, 0.3333, 0.3239], ["Ga", 0.0048, 0.5052, 0.9986], ["Ga", 0.1683, 0.8365, 0.0004], ["Ga", 0.0016, 0.9988, 0.0001], ["Ga", 0.1666, 0.3333, 0.0014], ["Ga", 0.3358, 0.6673, 0.0017], ["Ga", 0.3363, 0.1712, 0.9989], ["Ga", 0.4995, 0.5023, 0.0005], ["Ga", 0.6722, 0.8403, 0.9997], ["Ga", 0.4996, 0.0013, 0.9999], ["Ga", 0.6697, 0.3373, 0.0005], ["Ga", 0.8322, 0.6683, 0.9988], ["Ga", 0.8324, 0.1696, 0.0009], ["N", 0.1694, 0.6698, 0.013], ["N", 0.3345, 0.0043, 0.0127], ["N", 0.1681, 0.1662, 0.0128], ["N", 0.3338, 0.5004, 0.0141], ["N", 0.5025, 0.8359, 0.0129], ["N", 0.5015, 0.3366, 0.0128], ["N", 0.6667, 0.6696, 0.0124], ["N", 0.8382, 0.0052, 0.0132], ["N", 0.6654, 0.168, 0.0133], ["N", 0.8378, 0.5043, 0.0124], ["N", 0.9993, 0.8321, 0.0129], ["N", 0.0003, 0.3369, 0.0128], ["Ga", 0.1665, 0.6667, 0.0525], ["Ga", 0.3337, 0.0009, 0.0523], ["Ga", 0.167, 0.1662, 0.0524], ["Ga", 0.3337, 0.5, 0.0531], ["Ga", 0.5008, 0.834, 0.0525], ["Ga", 0.5, 0.3334, 0.0523], ["Ga", 0.667, 0.6672, 0.0521], ["Ga", 0.8342, 0.0006, 0.0525], ["Ga", 0.6663, 0.1667, 0.0526], ["Ga", 0.8344, 0.501, 0.052], ["Ga", 0.9996, 0.8328, 0.0524], ["Ga", 1.0, 0.3342, 0.0524], ["N", 0.0, 0.5, 0.0655], ["N", 0.1667, 0.8333, 0.0655], ["N", 0.0, 0.0, 0.0655], ["N", 0.1667, 0.3333, 0.0655], ["N", 0.3333, 0.6667, 0.0655], ["N", 0.3333, 0.1667, 0.0655], ["N", 0.5, 0.5, 0.0655], ["N", 0.6667, 0.8333, 0.0655], ["N", 0.5, 0.0, 0.0655], ["N", 0.6667, 0.3333, 0.0655], ["N", 0.8333, 0.6667, 0.0655], ["N", 0.8333, 0.1667, 0.0655], ["Ga", 0.0, 0.5, 0.1051], ["Ga", 0.1667, 0.8333, 0.1051], ["Ga", 0.0, 0.0, 0.1051], ["Ga", 0.1667, 0.3333, 0.1051], ["Ga", 0.3333, 0.6667, 0.1051], ["Ga", 0.3333, 0.1667, 0.1051], ["Ga", 0.5, 0.5, 0.1051], ["Ga", 0.6667, 0.8333, 0.1051], ["Ga", 0.5, 0.0, 0.1051], ["Ga", 0.6667, 0.3333, 0.1051], ["Ga", 0.8333, 0.6667, 0.1051], ["Ga", 0.8333, 0.1667, 0.1051], ["N", 0.1667, 0.6667, 0.118], ["N", 0.3333, 1.0, 0.118], ["N", 0.1667, 0.1667, 0.118], ["N", 0.3333, 0.5, 0.118], ["N", 0.5, 0.8333, 0.118], ["N", 0.5, 0.3333, 0.118], ["N", 0.6667, 0.6667, 0.118], ["N", 0.8333, 1.0, 0.118], ["N", 0.6667, 0.1667, 0.118], ["N", 0.8333, 0.5, 0.118], ["N", 0.0, 0.8333, 0.118], ["N", 1.0, 0.3333, 0.118], ["Ga", 0.1667, 0.6667, 0.1576], ["Ga", 0.3333, 1.0, 0.1576], ["Ga", 0.1667, 0.1667, 0.1576], ["Ga", 0.3333, 0.5, 0.1576], ["Ga", 0.5, 0.8333, 0.1576], ["Ga", 0.5, 0.3333, 0.1576], ["Ga", 0.6667, 0.6667, 0.1576], ["Ga", 0.8333, 1.0, 0.1576], ["Ga", 0.6667, 0.1667, 0.1576], ["Ga", 0.8333, 0.5, 0.1576], ["Ga", 0.0, 0.8333, 0.1576], ["Ga", 1.0, 0.3333, 0.1576], ["N", 0.0, 0.5, 0.1706], ["N", 0.1667, 0.8333, 0.1706], ["N", 0.0, 0.0, 0.1706], ["N", 0.1667, 0.3333, 0.1706], ["N", 0.3333, 0.6667, 0.1706], ["N", 0.3333, 0.1667, 0.1706], ["N", 0.5, 0.5, 0.1706], ["N", 0.6667, 0.8333, 0.1706], ["N", 0.5, 0.0, 0.1706], ["N", 0.6667, 0.3333, 0.1706], ["N", 0.8333, 0.6667, 0.1706], ["N", 0.8333, 0.1667, 0.1706], ["Ga", 0.0, 0.5, 0.2102], ["Ga", 0.1667, 0.8333, 0.2102], ["Ga", 0.0, 0.0, 0.2102], ["Ga", 0.1667, 0.3333, 0.2102], ["Ga", 0.3333, 0.6667, 0.2102], ["Ga", 0.3333, 0.1667, 0.2102], ["Ga", 0.5, 0.5, 0.2102], ["Ga", 0.6667, 0.8333, 0.2102], ["Ga", 0.5, 0.0, 0.2102], ["Ga", 0.6667, 0.3333, 0.2102], ["Ga", 0.8333, 0.6667, 0.2102], ["Ga", 0.8333, 0.1667, 0.2102], ["N", 0.1667, 0.6667, 0.2231], ["N", 0.3333, 1.0, 0.2231], ["N", 0.1667, 0.1667, 0.2231], ["N", 0.3333, 0.5, 0.2231], ["N", 0.5, 0.8333, 0.2231], ["N", 0.5, 0.3333, 0.2231], ["N", 0.6667, 0.6667, 0.2231], ["N", 0.8333, 1.0, 0.2231], ["N", 0.6667, 0.1667, 0.2231], ["N", 0.8333, 0.5, 0.2231], ["N", 0.0, 0.8333, 0.2231], ["N", 1.0, 0.3333, 0.2231], ["H", 0.3333, 1.0, 0.2437], ["H", 0.1667, 0.1667, 0.2437], ["H", 0.3333, 0.5, 0.2437], ["H", 0.5, 0.8333, 0.2437], ["H", 0.6667, 0.6667, 0.2437], ["H", 0.6667, 0.1667, 0.2437], ["H", 0.8333, 0.5, 0.2437], ["H", 0.0, 0.8333, 0.2437], ["H", 1.0, 0.3333, 0.2437], ["O", 0.5002, 0.9968, 0.6029], ["O", 0.5621, 0.7231, 0.9196], ["O", 0.8396, 0.177, 0.6062], ["Zn", 0.2825, 0.9902, 0.783], ["Zn", 0.7782, 0.6207, 0.7774], ["O", 0.6338, 0.9771, 0.7423], ["Zn", 0.3381, 0.0056, 0.9415], ["Zn", 0.3211, 0.327, 0.6227], ["Zn", 0.9628, 0.536, 0.8934], ["O", 0.8563, 0.0744, 0.8283], ["O", 0.7323, 0.7899, 0.7669], ["Zn", 0.175, 0.3607, 0.6703], ["O", 0.2596, 0.6321, 0.8312], ["Zn", 0.5218, 0.5041, 0.6729], ["O", 0.2757, 0.1579, 0.7141], ["O", 0.8231, 0.1745, 0.9632], ["O", 0.204, 0.8238, 0.8076], ["Zn", 0.4518, 0.9795, 0.6688], ["Zn", 0.865, 0.9698, 0.6849], ["O", 0.2483, 0.9891, 0.6583], ["O", 0.3598, 0.969, 0.8655], ["Zn", 0.4803, 0.0946, 0.8379], ["Zn", 0.8064, 0.8223, 0.6315], ["Zn", 0.6155, 0.1291, 0.7256], ["O", 0.1505, 0.3245, 0.6056], ["Zn", 0.0896, 0.4691, 0.8445], ["O", 0.6841, 0.4494, 0.8021], ["Zn", 0.9007, 0.7305, 0.8789], ["O", 0.3421, 0.1815, 0.9607], ["O", 0.6554, 0.6424, 0.6482], ["Zn", 0.6181, 0.5258, 0.8811], ["O", 0.0341, 0.3007, 0.8639], ["O", 0.1431, 0.3674, 0.709], ["O", 0.0098, 0.1804, 0.9245], ["Zn", 0.3189, 0.5006, 0.7738], ["O", 0.1827, 0.2133, 0.6519], ["Zn", 0.8273, 0.5118, 0.9406], ["O", 0.4742, 0.8388, 0.7977], ["O", 0.8222, 0.6693, 0.9613], ["Zn", 0.3242, 0.6478, 0.8979], ["Al", 0.7966, 0.4399, 0.7277], ["Zn", 0.1163, 0.941, 0.8271], ["Zn", 0.328, 0.522, 0.7196], ["O", 0.7697, 0.835, 0.7155], ["O", 0.7373, 0.1867, 0.7883], ["O", 0.4106, 0.8133, 0.6522], ["Zn", 0.4964, 0.6521, 0.6263], ["Zn", 0.0046, 0.6754, 0.8204], ["O", 0.1222, 0.8245, 0.7102], ["Zn", 0.1323, 0.1975, 0.7242], ["Zn", 0.1912, 0.6903, 0.9458], ["Zn", 0.0357, 0.1492, 0.8468], ["O", 0.2801, 0.3244, 0.7562], ["O", 0.6313, 0.4726, 0.918], ["Al", 0.1035, 0.8495, 0.6745], ["Al", 0.6222, 0.7977, 0.8872], ["O", 0.4735, 0.4602, 0.8546], ["Zn", 0.9784, 0.3336, 0.9432], ["Zn", 0.0033, 0.6785, 0.6175], ["O", 0.0664, 0.7019, 0.655], ["Zn", 0.4895, 0.9769, 0.895], ["O", 0.77, 0.2886, 0.7061], ["O", 0.8572, 0.373, 0.9168], ["O", 0.9239, 0.1036, 0.7189], ["Zn", 0.1584, 0.1498, 0.9421], ["O", 0.0068, 0.9898, 0.607], ["O", 0.919, 0.5582, 0.7003], ["Zn", 0.6574, 0.651, 0.9409], ["O", 0.9578, 0.6891, 0.9141], ["Zn", 0.9436, 0.2957, 0.7175], ["O", 0.2698, 0.4729, 0.9162], ["O", 0.1618, 0.089, 0.8523], ["O", 0.4619, 0.1218, 0.8007], ["Zn", 0.6279, 0.657, 0.7317], ["Al", 0.3229, 0.4928, 0.9501], ["O", 0.5449, 0.1536, 0.9143], ["Zn", 0.6859, 0.3103, 0.8927], ["O", 0.4661, 0.0736, 0.7007], ["O", 0.3251, 0.6496, 0.6047], ["Zn", 0.8908, 0.7382, 0.7091], ["O", 0.4594, 0.6573, 0.7481], ["O", 0.1407, 0.5923, 0.879], ["O", 0.0015, 0.9884, 0.9624], ["O", 0.8358, 0.6746, 0.6059], ["O", 0.6718, 0.3427, 0.9633], ["O", 0.6517, 0.831, 0.6076], ["O", 0.7873, 0.4925, 0.8698], ["O", 0.6119, 0.1268, 0.6481], ["O", 0.0899, 0.4769, 0.6596], ["Zn", 0.1118, 0.3256, 0.8983], ["O", 0.2818, 0.6739, 0.7108], ["Zn", 0.294, 0.9898, 0.7217], ["Zn", 0.0162, 0.8351, 0.9414], ["Al", 0.8739, 0.1587, 0.7967], ["Zn", 0.5073, 0.8291, 0.9452], ["Zn", 0.5585, 0.0145, 0.7795], ["Al", 0.9648, 0.5307, 0.6674], ["O", 0.9597, 0.4851, 0.8184], ["O", 0.95, 0.4531, 0.7453], ["O", 0.7343, 0.7376, 0.8769], ["O", 0.6616, 0.3422, 0.6036], ["O", 0.4629, 0.7275, 0.8695], ["O", 0.4962, 0.9977, 0.9623], ["Zn", 0.1544, 0.4924, 0.6205], ["Zn", 0.4404, 0.3172, 0.7325], ["O", 0.1792, 0.3429, 0.9643], ["O", 0.6667, 0.2147, 0.8532], ["O", 0.8088, 0.4333, 0.6501], ["O", 0.4795, 0.4993, 0.9623], ["Zn", 0.7725, 0.3996, 0.8348], ["O", 0.948, 0.8532, 0.6753], ["Zn", 0.6706, 0.5043, 0.6248], ["O", 0.3378, 0.6514, 0.9637], ["O", 0.782, 0.5922, 0.7388], ["Zn", 0.293, 0.6494, 0.6717], ["O", 0.3503, 0.8153, 0.9196], ["Zn", 0.2162, 0.0146, 0.8817], ["Zn", 0.8241, 0.3337, 0.6193], ["O", 0.3611, 0.5232, 0.658], ["O", 0.485, 0.4836, 0.6056], ["Zn", 0.023, 0.4562, 0.7817], ["O", 0.2161, 0.6038, 0.775], ["O", 0.1319, 0.0315, 0.791], ["Zn", 0.9963, 0.1437, 0.6263], ["Zn", 0.3404, 0.8274, 0.6177], ["Zn", 0.6764, 0.0107, 0.6268], ["O", 0.669, 0.9778, 0.8871], ["O", 0.1889, 0.0115, 0.9189], ["Zn", 0.6548, 0.2827, 0.6726], ["Al", 0.7888, 0.9588, 0.742], ["Zn", 0.5086, 0.3368, 0.9439], ["O", 0.3693, 0.9437, 0.7537], ["O", 0.6873, 0.8651, 0.9628], ["Zn", 0.5644, 0.7401, 0.7855], ["Zn", 0.42, 0.808, 0.7386], ["O", 0.6139, 0.3095, 0.7431], ["O", 0.5036, 0.3214, 0.6619], ["Zn", 0.1431, 0.2048, 0.7822], ["O", 0.8956, 0.0546, 0.7716], ["O", 0.1738, 0.8399, 0.963], ["Zn", 0.9142, 0.9078, 0.7887], ["O", 0.0592, 0.7908, 0.8548], ["O", 0.9977, 0.5054, 0.6038], ["O", 0.1782, 0.8381, 0.6037], ["Zn", 0.8558, 0.0264, 0.9471], ["O", 0.8327, 0.0057, 0.6488], ["Zn", 0.5094, 0.1673, 0.6201], ["Zn", 0.1774, 0.0035, 0.6221], ["Zn", 0.3195, 0.178, 0.6743], ["Zn", 0.6598, 0.1736, 0.9461], ["Zn", 0.5431, 0.4607, 0.8207], ["Zn", 0.4119, 0.5921, 0.8418], ["Zn", 0.2344, 0.7674, 0.858], ["Al", 0.2915, 0.729, 0.8011], ["O", 0.0494, 0.3015, 0.7961], ["Zn", 0.6237, 0.2783, 0.7819], ["O", 0.4872, 0.4886, 0.7119], ["O", 0.3409, 0.1669, 0.6055], ["O", 0.4564, 0.5581, 0.8035], ["O", 0.0223, 0.5175, 0.9606], ["Zn", 0.0984, 0.6348, 0.7229], ["O", 0.8974, 0.7467, 0.8045], ["Zn", 0.7538, 0.0988, 0.8572]]}, "structure_after_r2scan": {"lattice_angstrom": [[9.567, 5.524, 0.0], [-9.567, 5.524, 0.0], [0.0, 0.0, 49.431]], "sites_fractional": [["Ga", 0.999, 0.4993, 0.5662], ["Ga", 0.1689, 0.8336, 0.5661], ["Ga", 0.9996, 0.9957, 0.5693], ["Ga", 0.1629, 0.3295, 0.5679], ["Ga", 0.3323, 0.6614, 0.5671], ["Ga", 0.3344, 0.1655, 0.5675], ["Ga", 0.4966, 0.4956, 0.5682], ["Ga", 0.6631, 0.831, 0.5699], ["Ga", 0.5007, 0.9982, 0.5662], ["Ga", 0.6653, 0.3339, 0.5664], ["Ga", 0.8317, 0.6669, 0.5682], ["Ga", 0.8338, 0.1659, 0.5685], ["N", 0.1674, 0.6655, 0.5542], ["N", 0.3342, 0.0006, 0.5539], ["N", 0.1653, 0.1634, 0.5555], ["N", 0.3305, 0.4947, 0.5546], ["N", 0.4988, 0.8294, 0.5545], ["N", 0.4981, 0.3318, 0.5542], ["N", 0.6639, 0.6651, 0.5557], ["N", 0.8326, 0.9973, 0.5562], ["N", 0.6686, 0.1671, 0.5546], ["N", 0.8327, 0.5013, 0.5544], ["N", 0.9997, 0.8317, 0.5548], ["N", 0.9986, 0.3317, 0.5545], ["Ga", 0.1672, 0.6666, 0.5149], ["Ga", 0.3337, 0.0006, 0.5148], ["Ga", 0.1663, 0.1661, 0.5156], ["Ga", 0.333, 0.4991, 0.5152], ["Ga", 0.5003, 0.8326, 0.5152], ["Ga", 0.4995, 0.3333, 0.515], ["Ga", 0.6662, 0.6667, 0.5159], ["Ga", 0.8331, 0.9994, 0.5161], ["Ga", 0.6675, 0.167, 0.5151], ["Ga", 0.8333, 0.5007, 0.515], ["Ga", 0.9996, 0.8333, 0.5153], ["Ga", 0.9998, 0.3328, 0.5151], ["N", 0.0, 0.5, 0.5021], ["N", 0.1667, 0.8333, 0.5021], ["N", 0.0, 0.0, 0.5021], ["N", 0.1667, 0.3333, 0.5021], ["N", 0.3333, 0.6667, 0.5021], ["N", 0.3333, 0.1667, 0.5021], ["N", 0.5, 0.5, 0.5021], ["N", 0.6667, 0.8333, 0.5021], ["N", 0.5, 0.0, 0.5021], ["N", 0.6667, 0.3333, 0.5021], ["N", 0.8333, 0.6667, 0.5021], ["N", 0.8333, 0.1667, 0.5021], ["Ga", 0.0, 0.5, 0.4625], ["Ga", 0.1667, 0.8333, 0.4625], ["Ga", 0.0, 0.0, 0.4625], ["Ga", 0.1667, 0.3333, 0.4625], ["Ga", 0.3333, 0.6667, 0.4625], ["Ga", 0.3333, 0.1667, 0.4625], ["Ga", 0.5, 0.5, 0.4625], ["Ga", 0.6667, 0.8333, 0.4625], ["Ga", 0.5, 0.0, 0.4625], ["Ga", 0.6667, 0.3333, 0.4625], ["Ga", 0.8333, 0.6667, 0.4625], ["Ga", 0.8333, 0.1667, 0.4625], ["N", 0.1667, 0.6667, 0.4496], ["N", 0.3333, 1.0, 0.4496], ["N", 0.1667, 0.1667, 0.4496], ["N", 0.3333, 0.5, 0.4496], ["N", 0.5, 0.8333, 0.4496], ["N", 0.5, 0.3333, 0.4496], ["N", 0.6667, 0.6667, 0.4496], ["N", 0.8333, 1.0, 0.4496], ["N", 0.6667, 0.1667, 0.4496], ["N", 0.8333, 0.5, 0.4496], ["N", 0.0, 0.8333, 0.4496], ["N", 1.0, 0.3333, 0.4496], ["Ga", 0.1667, 0.6667, 0.41], ["Ga", 0.3333, 1.0, 0.41], ["Ga", 0.1667, 0.1667, 0.41], ["Ga", 0.3333, 0.5, 0.41], ["Ga", 0.5, 0.8333, 0.41], ["Ga", 0.5, 0.3333, 0.41], ["Ga", 0.6667, 0.6667, 0.41], ["Ga", 0.8333, 1.0, 0.41], ["Ga", 0.6667, 0.1667, 0.41], ["Ga", 0.8333, 0.5, 0.41], ["Ga", 0.0, 0.8333, 0.41], ["Ga", 1.0, 0.3333, 0.41], ["N", 0.0, 0.5, 0.397], ["N", 0.1667, 0.8333, 0.397], ["N", 0.0, 0.0, 0.397], ["N", 0.1667, 0.3333, 0.397], ["N", 0.3333, 0.6667, 0.397], ["N", 0.3333, 0.1667, 0.397], ["N", 0.5, 0.5, 0.397], ["N", 0.6667, 0.8333, 0.397], ["N", 0.5, 0.0, 0.397], ["N", 0.6667, 0.3333, 0.397], ["N", 0.8333, 0.6667, 0.397], ["N", 0.8333, 0.1667, 0.397], ["Ga", 0.0, 0.5, 0.3574], ["Ga", 0.1667, 0.8333, 0.3574], ["Ga", 0.0, 0.0, 0.3574], ["Ga", 0.1667, 0.3333, 0.3574], ["Ga", 0.3333, 0.6667, 0.3574], ["Ga", 0.3333, 0.1667, 0.3574], ["Ga", 0.5, 0.5, 0.3574], ["Ga", 0.6667, 0.8333, 0.3574], ["Ga", 0.5, 0.0, 0.3574], ["Ga", 0.6667, 0.3333, 0.3574], ["Ga", 0.8333, 0.6667, 0.3574], ["Ga", 0.8333, 0.1667, 0.3574], ["N", 0.1667, 0.6667, 0.3445], ["N", 0.3333, 1.0, 0.3445], ["N", 0.1667, 0.1667, 0.3445], ["N", 0.3333, 0.5, 0.3445], ["N", 0.5, 0.8333, 0.3445], ["N", 0.5, 0.3333, 0.3445], ["N", 0.6667, 0.6667, 0.3445], ["N", 0.8333, 1.0, 0.3445], ["N", 0.6667, 0.1667, 0.3445], ["N", 0.8333, 0.5, 0.3445], ["N", 0.0, 0.8333, 0.3445], ["N", 1.0, 0.3333, 0.3445], ["H", 0.3333, 1.0, 0.3239], ["H", 0.1667, 0.1667, 0.3239], ["H", 0.3333, 0.5, 0.3239], ["H", 0.5, 0.8333, 0.3239], ["H", 0.6667, 0.6667, 0.3239], ["H", 0.6667, 0.1667, 0.3239], ["H", 0.8333, 0.5, 0.3239], ["H", 0.0, 0.8333, 0.3239], ["H", 1.0, 0.3333, 0.3239], ["Ga", 0.0046, 0.5043, 0.9982], ["Ga", 0.1681, 0.8357, 0.0003], ["Ga", 0.001, 0.9981, 0.9999], ["Ga", 0.1659, 0.3316, 0.0014], ["Ga", 0.3343, 0.666, 0.0013], ["Ga", 0.336, 0.1708, 0.9988], ["Ga", 0.4989, 0.502, 0.0007], ["Ga", 0.6714, 0.8388, 0.9996], ["Ga", 0.4989, 0.0005, 0.9998], ["Ga", 0.6695, 0.3371, 0.0004], ["Ga", 0.8325, 0.6681, 0.9987], ["Ga", 0.8311, 0.1686, 0.0008], ["N", 0.1689, 0.669, 0.0129], ["N", 0.3343, 0.0039, 0.0126], ["N", 0.1677, 0.1651, 0.0128], ["N", 0.3327, 0.4997, 0.0141], ["N", 0.5017, 0.8347, 0.0126], ["N", 0.5012, 0.3364, 0.0128], ["N", 0.6667, 0.669, 0.0125], ["N", 0.8372, 0.0041, 0.013], ["N", 0.6646, 0.1675, 0.0133], ["N", 0.838, 0.504, 0.0122], ["N", 0.9995, 0.832, 0.0129], ["N", 0.9997, 0.3358, 0.0126], ["Ga", 0.1664, 0.6667, 0.0524], ["Ga", 0.3336, 0.0009, 0.0522], ["Ga", 0.167, 0.166, 0.0523], ["Ga", 0.3335, 0.5, 0.0531], ["Ga", 0.5006, 0.8338, 0.0523], ["Ga", 0.4999, 0.3334, 0.0523], ["Ga", 0.667, 0.6672, 0.0522], ["Ga", 0.8341, 0.0006, 0.0525], ["Ga", 0.6661, 0.1667, 0.0526], ["Ga", 0.8345, 0.5011, 0.0519], ["Ga", 0.9996, 0.8328, 0.0523], ["Ga", 0.9998, 0.3342, 0.0523], ["N", 0.0, 0.5, 0.0655], ["N", 0.1667, 0.8333, 0.0655], ["N", 0.0, 0.0, 0.0655], ["N", 0.1667, 0.3333, 0.0655], ["N", 0.3333, 0.6667, 0.0655], ["N", 0.3333, 0.1667, 0.0655], ["N", 0.5, 0.5, 0.0655], ["N", 0.6667, 0.8333, 0.0655], ["N", 0.5, 0.0, 0.0655], ["N", 0.6667, 0.3333, 0.0655], ["N", 0.8333, 0.6667, 0.0655], ["N", 0.8333, 0.1667, 0.0655], ["Ga", 0.0, 0.5, 0.1051], ["Ga", 0.1667, 0.8333, 0.1051], ["Ga", 0.0, 0.0, 0.1051], ["Ga", 0.1667, 0.3333, 0.1051], ["Ga", 0.3333, 0.6667, 0.1051], ["Ga", 0.3333, 0.1667, 0.1051], ["Ga", 0.5, 0.5, 0.1051], ["Ga", 0.6667, 0.8333, 0.1051], ["Ga", 0.5, 0.0, 0.1051], ["Ga", 0.6667, 0.3333, 0.1051], ["Ga", 0.8333, 0.6667, 0.1051], ["Ga", 0.8333, 0.1667, 0.1051], ["N", 0.1667, 0.6667, 0.118], ["N", 0.3333, 1.0, 0.118], ["N", 0.1667, 0.1667, 0.118], ["N", 0.3333, 0.5, 0.118], ["N", 0.5, 0.8333, 0.118], ["N", 0.5, 0.3333, 0.118], ["N", 0.6667, 0.6667, 0.118], ["N", 0.8333, 1.0, 0.118], ["N", 0.6667, 0.1667, 0.118], ["N", 0.8333, 0.5, 0.118], ["N", 0.0, 0.8333, 0.118], ["N", 1.0, 0.3333, 0.118], ["Ga", 0.1667, 0.6667, 0.1576], ["Ga", 0.3333, 1.0, 0.1576], ["Ga", 0.1667, 0.1667, 0.1576], ["Ga", 0.3333, 0.5, 0.1576], ["Ga", 0.5, 0.8333, 0.1576], ["Ga", 0.5, 0.3333, 0.1576], ["Ga", 0.6667, 0.6667, 0.1576], ["Ga", 0.8333, 1.0, 0.1576], ["Ga", 0.6667, 0.1667, 0.1576], ["Ga", 0.8333, 0.5, 0.1576], ["Ga", 0.0, 0.8333, 0.1576], ["Ga", 1.0, 0.3333, 0.1576], ["N", 0.0, 0.5, 0.1706], ["N", 0.1667, 0.8333, 0.1706], ["N", 0.0, 0.0, 0.1706], ["N", 0.1667, 0.3333, 0.1706], ["N", 0.3333, 0.6667, 0.1706], ["N", 0.3333, 0.1667, 0.1706], ["N", 0.5, 0.5, 0.1706], ["N", 0.6667, 0.8333, 0.1706], ["N", 0.5, 0.0, 0.1706], ["N", 0.6667, 0.3333, 0.1706], ["N", 0.8333, 0.6667, 0.1706], ["N", 0.8333, 0.1667, 0.1706], ["Ga", 0.0, 0.5, 0.2102], ["Ga", 0.1667, 0.8333, 0.2102], ["Ga", 0.0, 0.0, 0.2102], ["Ga", 0.1667, 0.3333, 0.2102], ["Ga", 0.3333, 0.6667, 0.2102], ["Ga", 0.3333, 0.1667, 0.2102], ["Ga", 0.5, 0.5, 0.2102], ["Ga", 0.6667, 0.8333, 0.2102], ["Ga", 0.5, 0.0, 0.2102], ["Ga", 0.6667, 0.3333, 0.2102], ["Ga", 0.8333, 0.6667, 0.2102], ["Ga", 0.8333, 0.1667, 0.2102], ["N", 0.1667, 0.6667, 0.2231], ["N", 0.3333, 1.0, 0.2231], ["N", 0.1667, 0.1667, 0.2231], ["N", 0.3333, 0.5, 0.2231], ["N", 0.5, 0.8333, 0.2231], ["N", 0.5, 0.3333, 0.2231], ["N", 0.6667, 0.6667, 0.2231], ["N", 0.8333, 1.0, 0.2231], ["N", 0.6667, 0.1667, 0.2231], ["N", 0.8333, 0.5, 0.2231], ["N", 0.0, 0.8333, 0.2231], ["N", 1.0, 0.3333, 0.2231], ["H", 0.3333, 1.0, 0.2437], ["H", 0.1667, 0.1667, 0.2437], ["H", 0.3333, 0.5, 0.2437], ["H", 0.5, 0.8333, 0.2437], ["H", 0.6667, 0.6667, 0.2437], ["H", 0.6667, 0.1667, 0.2437], ["H", 0.8333, 0.5, 0.2437], ["H", 0.0, 0.8333, 0.2437], ["H", 1.0, 0.3333, 0.2437], ["O", 0.4994, 0.9951, 0.6031], ["O", 0.5561, 0.7235, 0.9186], ["O", 0.8402, 0.1738, 0.6064], ["Zn", 0.2893, 0.9862, 0.7825], ["Zn", 0.7808, 0.6143, 0.7781], ["O", 0.6392, 0.9704, 0.7429], ["Zn", 0.3362, 0.0068, 0.9417], ["Zn", 0.3214, 0.325, 0.6229], ["Zn", 0.9694, 0.5337, 0.8939], ["O", 0.8591, 0.0652, 0.8293], ["O", 0.7389, 0.7863, 0.7677], ["Zn", 0.1762, 0.3574, 0.6705], ["O", 0.2607, 0.6255, 0.832], ["Zn", 0.5243, 0.4999, 0.673], ["O", 0.2813, 0.1547, 0.7143], ["O", 0.8179, 0.1692, 0.9632], ["O", 0.2083, 0.8199, 0.8075], ["Zn", 0.4519, 0.977, 0.6685], ["Zn", 0.867, 0.9635, 0.6855], ["O", 0.2526, 0.9855, 0.6584], ["O", 0.3655, 0.9634, 0.8653], ["Zn", 0.4924, 0.0888, 0.8384], ["Zn", 0.8056, 0.8197, 0.6311], ["Zn", 0.6218, 0.1225, 0.7262], ["O", 0.1515, 0.3227, 0.6057], ["Zn", 0.0887, 0.4585, 0.8448], ["O", 0.6852, 0.4429, 0.8029], ["Zn", 0.9077, 0.7284, 0.8794], ["O", 0.3428, 0.1812, 0.9607], ["O", 0.6567, 0.6407, 0.6483], ["Zn", 0.6259, 0.5323, 0.8827], ["O", 0.0122, 0.281, 0.8644], ["O", 0.1476, 0.3623, 0.7093], ["O", 0.0054, 0.1806, 0.9241], ["Zn", 0.3234, 0.4953, 0.7746], ["O", 0.1828, 0.209, 0.6521], ["Zn", 0.8203, 0.5133, 0.9393], ["O", 0.4765, 0.8315, 0.7982], ["O", 0.8233, 0.6718, 0.9613], ["Zn", 0.3421, 0.6454, 0.8988], ["Al", 0.8017, 0.4346, 0.7285], ["Zn", 0.1442, 0.945, 0.8281], ["Zn", 0.3325, 0.5157, 0.7202], ["O", 0.7764, 0.8298, 0.7166], ["O", 0.7433, 0.1801, 0.7883], ["O", 0.4112, 0.809, 0.6524], ["Zn", 0.4967, 0.6498, 0.6265], ["Zn", 0.0124, 0.6756, 0.8217], ["O", 0.1295, 0.8194, 0.7105], ["Zn", 0.1371, 0.1927, 0.7248], ["Zn", 0.1859, 0.6873, 0.9445], ["Zn", 0.0388, 0.1377, 0.847], ["O", 0.2828, 0.3192, 0.7569], ["O", 0.6345, 0.481, 0.9195], ["Al", 0.1084, 0.8456, 0.675], ["Al", 0.6322, 0.8069, 0.8873], ["O", 0.4835, 0.4687, 0.8559], ["Zn", 0.9711, 0.3292, 0.9431], ["Zn", 0.0035, 0.6757, 0.6179], ["O", 0.0669, 0.6977, 0.6552], ["Zn", 0.4954, 0.9762, 0.8952], ["O", 0.7742, 0.2838, 0.7067], ["O", 0.8537, 0.3699, 0.9166], ["O", 0.9292, 0.0989, 0.7199], ["Zn", 0.1561, 0.1515, 0.942], ["O", 0.0068, 0.987, 0.6071], ["O", 0.9246, 0.5536, 0.7011], ["Zn", 0.6553, 0.659, 0.9422], ["O", 0.9662, 0.6858, 0.9148], ["Zn", 0.9483, 0.2905, 0.7187], ["O", 0.2742, 0.4651, 0.916], ["O", 0.1719, 0.0883, 0.853], ["O", 0.4684, 0.1139, 0.8013], ["Zn", 0.6327, 0.6517, 0.7324], ["Al", 0.3206, 0.4885, 0.9503], ["O", 0.5433, 0.1526, 0.914], ["Zn", 0.6882, 0.3042, 0.8919], ["O", 0.4749, 0.0719, 0.7008], ["O", 0.3257, 0.6478, 0.6048], ["Zn", 0.8985, 0.7361, 0.7105], ["O", 0.464, 0.6505, 0.7487], ["O", 0.1455, 0.575, 0.8802], ["O", 0.9999, 0.9888, 0.9622], ["O", 0.8358, 0.6718, 0.606], ["O", 0.6712, 0.3419, 0.9633], ["O", 0.6519, 0.8292, 0.6075], ["O", 0.793, 0.4962, 0.8703], ["O", 0.6137, 0.1241, 0.6481], ["O", 0.0919, 0.4735, 0.6599], ["Zn", 0.1074, 0.329, 0.8982], ["O", 0.2879, 0.6689, 0.7114], ["Zn", 0.3017, 0.9871, 0.7215], ["Zn", 0.0166, 0.8351, 0.9416], ["Al", 0.8778, 0.1504, 0.798], ["Zn", 0.5026, 0.8281, 0.9452], ["Zn", 0.5633, 0.0085, 0.7802], ["Al", 0.9666, 0.5267, 0.6679], ["O", 0.9634, 0.483, 0.819], ["O", 0.9551, 0.4461, 0.7459], ["O", 0.7461, 0.7458, 0.8789], ["O", 0.6625, 0.3399, 0.6038], ["O", 0.4731, 0.7389, 0.8688], ["O", 0.4945, 0.9947, 0.9621], ["Zn", 0.1548, 0.4903, 0.6206], ["Zn", 0.4469, 0.3125, 0.7327], ["O", 0.1799, 0.3372, 0.9644], ["O", 0.6762, 0.2163, 0.8539], ["O", 0.8097, 0.4292, 0.6509], ["O", 0.4792, 0.5005, 0.9627], ["Zn", 0.7774, 0.4023, 0.8354], ["O", 0.9552, 0.8523, 0.6766], ["Zn", 0.6711, 0.5019, 0.625], ["O", 0.3344, 0.6478, 0.9633], ["O", 0.7876, 0.5872, 0.7396], ["Zn", 0.2963, 0.6448, 0.6721], ["O", 0.3468, 0.8109, 0.9186], ["Zn", 0.2174, 0.0014, 0.8823], ["Zn", 0.824, 0.3302, 0.6199], ["O", 0.3629, 0.5183, 0.658], ["O", 0.486, 0.4818, 0.6057], ["Zn", 0.0264, 0.4498, 0.7826], ["O", 0.2196, 0.5977, 0.7758], ["O", 0.139, 0.0263, 0.7917], ["Zn", 0.9966, 0.14, 0.6267], ["Zn", 0.3407, 0.8251, 0.618], ["Zn", 0.6771, 0.0082, 0.627], ["O", 0.6815, 0.9869, 0.8888], ["O", 0.1851, 0.0093, 0.9192], ["Zn", 0.6564, 0.2768, 0.6735], ["Al", 0.7956, 0.9538, 0.7431], ["Zn", 0.5089, 0.3401, 0.9444], ["O", 0.3775, 0.9414, 0.7535], ["O", 0.6842, 0.8566, 0.9623], ["Zn", 0.5699, 0.7357, 0.7858], ["Zn", 0.4263, 0.8026, 0.7391], ["O", 0.619, 0.305, 0.7439], ["O", 0.5053, 0.3167, 0.6619], ["Zn", 0.1443, 0.1978, 0.7827], ["O", 0.9042, 0.0493, 0.7727], ["O", 0.1744, 0.8382, 0.9629], ["Zn", 0.9216, 0.9011, 0.7902], ["O", 0.0725, 0.79, 0.8565], ["O", 0.9974, 0.5023, 0.604], ["O", 0.1779, 0.8356, 0.6039], ["Zn", 0.8523, 0.0235, 0.9465], ["O", 0.8332, 0.0005, 0.6493], ["Zn", 0.5099, 0.1663, 0.6206], ["Zn", 0.1779, 0.0006, 0.6224], ["Zn", 0.3204, 0.1749, 0.6744], ["Zn", 0.6564, 0.1724, 0.946], ["Zn", 0.5494, 0.4601, 0.8221], ["Zn", 0.4221, 0.5984, 0.8419], ["Zn", 0.2439, 0.7571, 0.8605], ["Al", 0.2942, 0.7228, 0.8018], ["O", 0.0528, 0.2956, 0.7979], ["Zn", 0.6299, 0.273, 0.7828], ["O", 0.4931, 0.484, 0.7121], ["O", 0.3408, 0.165, 0.6057], ["O", 0.4614, 0.5545, 0.8042], ["O", 0.0234, 0.5134, 0.9604], ["Zn", 0.1039, 0.6279, 0.7233], ["O", 0.8974, 0.7368, 0.8056], ["Zn", 0.7874, 0.1219, 0.8608]]}, "definitions": "The barrier for holes is the channel's valence edge less the insulator's, and that for electrons is the insulator's conduction edge less the channel's. By our own rule, the glass's valence edge passes over one filled level for every 20 anions, which in oxides usually puts it 0.2 to 0.7 eV under the highest, and with nitrogen can put it further. Its conduction edge passes over up to as many empty levels that are spread over fewer than ten atoms.", "run_times": ["r²SCAN and HSE06 on the channel's crystal (4 atoms): 11 s on 16 vCPUs (Intel Xeon).", "melt, quench and vibrations of the glass with PET-MAD, 6 runs (131 atoms): 2,830 to 7,394 s each on 4 vCPUs (AMD EPYC).", "r²SCAN relaxation of the glass in the DFT code, 6 runs (131 atoms): 247 to 919 s each on 16 vCPUs (AMD EPYC).", "levels of the glass in the DFT code, once with HSE06 and twice with dielectric-dependent PBE0, 6 runs (131 atoms): 426 to 666 s each on 16 vCPUs (AMD EPYC).", "melt and quench of the insulator on the channel with PET-MAD, 10 runs (331 atoms): 1,377 to 3,104 s each on 16 vCPUs (AMD EPYC).", "r²SCAN relaxation of the stack in the DFT code, 10 runs (421 atoms): 459 to 1,028 s each on 16 vCPUs (AMD EPYC, Intel Xeon)."]}